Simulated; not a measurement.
{"formula": "Ni2ZrSb", "space_group": "P6_3/mmc", "property": "electric field gradients and quadrupole couplings", "method": {"name": "r²SCAN", "program": "our DFT code", "known_error": "In our tests on 74 crystals, 83 quadrupole couplings of various elements lay typically 10% from the measured ones, and within 25% four times in five, though small ones can be far off."}, "notes": ["The gradients are for atoms at rest. Vzz is the tensor's principal value of largest size. A coupling is the size of eQVzz/h, for the isotope's tabulated quadrupole moment Q (Stone, IAEA, INDC(NDS)-0833, 2021).", "Spin–orbit coupling is left out, which can move the gradients at and beside Sb. In our tests it moved some heavy elements' by next to nothing, and Bi's in Bi₂Se₃ by over half.", "The gradient at Ni is less sure than the known error says. In our repeats of gradients over 0.3 × 10²¹ V/m² that passed our other checks, our DFT code's and VASP's sizes differed by over a quarter at 17 of 48 sites of Ni and 12 of 44 of Ir, against 4% of all others."], "caution": "Some of these results are doubtful; see the notes after them.", "values": {"sites": {"Ni": {"Vzz_1e21_V_per_m2": -2.65, "asymmetry": 0.0, "isotope": "61Ni", "quadrupole_coupling_size_MHz": 10.4, "highest_NQR_line_MHz": 5.19}, "Zr": {"Vzz_1e21_V_per_m2": -2.05, "asymmetry": 0.0, "isotope": "91Zr", "quadrupole_coupling_size_MHz": 8.71, "highest_NQR_line_MHz": 2.61}, "Sb": {"Vzz_1e21_V_per_m2": 1.87, "asymmetry": 0.0, "Vzz_axis": "along c", "isotope": "121Sb", "quadrupole_coupling_size_MHz": 24.5, "highest_NQR_line_MHz": 7.35}}}, "structure": {"cell": {"a": 4.195, "c": 8.294}, "sites": [["Ni", "4f", "1/3", "2/3", 0.596], ["Zr", "2c", "1/3", "2/3", 0.25], ["Sb", "2a", 0, 0, 0]], "relaxed_in": "r²SCAN", "starting_structure": "a calculated one from the Open Quantum Materials Database"}, "ground_state": {"method": "r²SCAN", "program": "our DFT code", "energy_above_hull_meV_per_atom": 30, "magnetic_order": "none"}, "notes_on_the_results": {"notes": ["By Löwdin's projections, Sb's p orbital along the axis of Vzz holds 1.27 electrons, and the two across it 1.27 each on average. These counts move charge from anions to cations, so they compare only between sites with like neighbours, and to about 0.03 electron. In our tests an imbalance of under 0.2 electron followed the gradient poorly.", "At Ni and Zr, a coarser mesh of k-points may change the gradient by up to a quarter, or by 0.04 × 10²¹ V/m² where it is small."]}, "run_times": {"this_property": ["Our DFT code, r²SCAN single point with electric field gradients (8 atoms, 4,000 k-points): 13 s on 16 vCPUs (AMD EPYC).", "Our DFT code, r²SCAN single point with electric field gradients (8 atoms, 1,800 k-points): 28 s on 4 vCPUs (AMD EPYC).", "Our DFT code, r²SCAN single point (8 atoms, 864 k-points): 34 s on 4 vCPUs (AMD EPYC).", "Together these used 7.6 vCPU-minutes."]}}